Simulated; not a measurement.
{"formula": "Ca3Ge2", "space_group": "P4/mbm", "property": "electric field gradients and quadrupole couplings", "method": {"name": "r²SCAN", "program": "dft", "known_error": "In our tests on 74 crystals, none a known magnet or with a U, 83 quadrupole couplings lay typically 10% from the measured ones, but small ones can be far off, and in four salts with nearly degenerate d orbitals Fe's Mössbauer splittings were mostly 1.6 to 3 times too large."}, "notes": ["The gradients are for atoms at rest. Vzz is the tensor's principal value of largest size. A coupling is the size of eQVzz/h, for the isotope's tabulated quadrupole moment Q (Stone, IAEA, INDC(NDS)-0833, 2021). A site's number counts its element's sites in the structure's order."], "caution": "Some of these results are doubtful; see the notes after them.", "structure": {"cell": {"a": 7.816, "c": 4.382}, "sites": [["Ca", "2a", 0, 0, 0], ["Ca", "4h", 0.1715, 0.6715, 0.5], ["Ge", "4g", 0.3841, 0.8841, 0]], "relaxed_in": "r²SCAN", "starting_structure": "a calculated one from the Alexandria database"}, "values": {"sites": {"Ca1": {"Vzz_1e21_V_per_m2": 4.28, "asymmetry": 0.01, "Vzz_axis": "along c", "isotope": "43Ca", "quadrupole_coupling_size_MHz": 4.22, "highest_NQR_line_MHz": 0.905}, "Ca2": {"Vzz_1e21_V_per_m2": 1.26, "asymmetry": 0.46, "Vzz_axis": "at right angles to c", "isotope": "43Ca", "quadrupole_coupling_size_MHz": 1.24, "highest_NQR_line_MHz": 0.261}, "Ge": {"Vzz_1e21_V_per_m2": -9.04, "asymmetry": 0.52, "isotope": "73Ge", "quadrupole_coupling_size_MHz": 42.9, "highest_NQR_line_MHz": 6.99}}}, "ground_state": {"method": "r²SCAN", "program": "dft", "energy_above_hull_meV_per_atom": 78, "magnetic_order": "antiferromagnetic", "kind_of_order_is_decided_in_this_method": false}, "notes_on_the_results": {"notes": ["At Ge, a coarser mesh of k-points may change the gradient by up to a quarter, or by 0.04 × 10²¹ V/m² where it is small.", "The gradients are those of the magnetic state, whose order, uneven filling of the orbitals or slight distortion can give a site a gradient or an asymmetry that the structure's symmetry forbids. Where it makes a site's atoms differ, the largest is given. Vzz runs from −9.04 to −8.77 at Ge. An NQR line leaves out the hyperfine field of that order, which would split it.", "The remaining notes are on the crystal's structure and ground state.", "The magnetic order is undecided, since the lowest states are too close to rank with confidence. Each spin is spread over several atoms or lies between them. The spin density's absolute value adds up to 0.63 μB per formula unit, and the moments within atomic spheres, without their signs, to 0.03. The state that counts as parallel spins has a net moment of 0.47 μB per formula unit, though part of that state's own spin density is opposed, so that its absolute value adds up to 0.75. DFT often gives a metal weak moments that the real one lacks, so this one's may not be real."]}, "run_times": {"this_property": ["r²SCAN single point with electric field gradients, 3 runs (20 atoms, spin-polarised): from 2.9 min to 14 min (both of those: 320 k-points) on 16 vCPUs (Intel Xeon), summing to 26 min.", "r²SCAN single point with electric field gradients (20 atoms, 200 k-points, spin-polarised): 8.8 min on 4 vCPUs (Intel Xeon).", "Together these used 7.4 vCPU-hours."]}}